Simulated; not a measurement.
{"formula": "TiCoCu", "space_group": "Cmcm", "property": "plasma frequency and Fermi velocity", "method": {"name": "r²SCAN", "program": "The DFT code and BoltzTraP2 26.3.1", "known_error": "In our tests on 28 metals, its plasma frequencies missed the measured ones by 13% in the median and were mostly too high, most of all in the magnets Fe and FeSn, at 1.7 and 2.6 times the measured."}, "notes": ["BoltzTraP2 interpolated the bands from 2948 irreducible k-points. The sums over the Fermi surface are at 300 K, without spin–orbit coupling. The plasma frequency is Drude's, unscreened. All electrons are taken to have one mean free path λ, which isn't calculated. Correlations that make electrons heavier are left out.", "The remaining notes are on the crystal's structure and ground state.", "r²SCAN puts the magnetic metals Cr, Fe and Co too low in energy beside many of their compounds, so one that has been made can seem unstable, most of all where that element is among its competing phases."], "caution": "The crystal's structure or ground state is in some doubt; see the notes after the results.", "values": {"plasma_frequency_eV": 3.61, "rms_fermi_velocity_1e5_m_per_s": 2.92, "resistivity_times_mean_free_path_1e-16_ohm_m2": 12.2, "lowest_plasma_frequency_eV": 3.04, "highest_plasma_frequency_eV": 3.92, "resistivity_times_mean_free_path_along_best_axis_1e-16_ohm_m2": 10.1, "resistivity_times_mean_free_path_along_worst_axis_1e-16_ohm_m2": 16.2}, "structure": {"cell": {"a": 3.969, "b": 8.06, "c": 4.726}, "sites": [["Ti", "4c", 0, 0.2999, 0.25], ["Co", "4c", 0, 0.6095, 0.25], ["Cu", "4a", 0, 0, 0]], "relaxed_in": "r²SCAN", "starting_structure": "a guess, made by putting other elements into a known structure and scaling its cell"}, "ground_state": {"method": "r²SCAN", "program": "dft", "energy_above_hull_meV_per_atom": 164, "magnetic_order": "none"}, "notes_on_the_results": {"notes": ["The plasma frequency is 3.92 eV along a, 3.82 along c and 3.04 along b, with a root mean square of 3.61. On their own k-mesh, these sums have 0.74 states per eV and atom at the Fermi level.", "The resistivity times λ is 10.1 × 10⁻¹⁶ Ω m² along c, 11.8 along a and 16.2 along b, with a harmonic mean of 12.2.", "The remaining notes are on the crystal's structure and ground state.", "Another structure of this formula, one from Alexandria in space group Cmcm too but with its atoms arranged differently, lies 100 meV per atom below the crystal."]}, "run_times": {"this_property": ["r²SCAN single point with band energies, 4 runs (6 atoms, 600 k-points): from 29 s (bands at 177 k-points) to 34 s (bands at 320 k-points) on 4 vCPUs (Intel Xeon), summing to 2.1 min.", "r²SCAN single point with band energies, 4 runs (6 atoms, 600 k-points): from 5 s (bands at 452 k-points) to 17 s (bands at 1,111 k-points) on 16 vCPUs, summing to 46 s.", "BoltzTraP2, band interpolation and Boltzmann transport, 4 runs (6 atoms, 6 bands): from 4 s (177 irreducible k-points) to 45 s (2,948 irreducible k-points) on 4 vCPUs (Intel Xeon), summing to 62 s.", "Together these used 25 vCPU-minutes."]}}